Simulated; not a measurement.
{"formula": "YScAg2Sn2", "space_group": "P3m1", "property": "surface energy and work function", "of": {"face": "(0 0 0 1)", "terminations": ["half a plane of Y, with Sn at 1.65 Å beneath it as cut", "half a plane of Y, with Ag at 1.39 Å beneath it as cut"]}, "method": {"name": "r²SCAN on a slab", "program": "dft", "known_error": "In our r²SCAN tests, work functions were 0.2 eV too low on average and up to 0.7 (37 faces of 16 crystals), and five elements' mean surface energies within 21% of measurement; compounds' are untested."}, "notes": ["The surface stress is rough: in our test on one face of a metal, it went from 0.8 to 1.9 N/m with the mesh and the thickness.", "The cut leaves half of one plane on each side, and a face that ends in a whole plane can have very different values.", "The cut breaks 16.1 Y–Ag (3.02 to 3.57 Å), 16.1 Y–Sn (3.15 to 3.40 Å), 5.4 Ag–Sn (3.04 Å) and 5.4 Y–Sc (3.63 to 3.65 Å) bonds per nm², for the two new faces together.", "The slab's two sides differ, so its energy and stress are their means, and any pair of numbers is in the order of the terminations.", "The slab is bare and stoichiometric. A learned potential (PET-OMat) chose its cut and starting positions, from which r²SCAN relaxed it, with its middle held. A reconstruction may have been missed, and no other thickness was tried.", "The values leave out spin–orbit coupling."], "caution": "Some of these results are doubtful; see the notes after them.", "structure": {"cell": {"a": 4.644, "c": 7.275}, "sites": [["Y", "1a", 0, 0, 0], ["Sc", "1a", 0, 0, 0.4987], ["Ag", "1b", "1/3", "2/3", 0.3241], ["Ag", "1c", "2/3", "1/3", 0.8088], ["Sn", "1b", "1/3", "2/3", 0.7123], ["Sn", "1c", "2/3", "1/3", 0.2271]], "relaxed_in": "r²SCAN", "starting_structure": "a calculated one from the Open Quantum Materials Database", "slab": {"atoms": 24, "thickness_A": 14.5, "surface_cell": {"a": 4.64, "b": 8.04, "gamma": 90.0}}}, "values": {"mean_surface_energy_J_per_m2": 1.33, "work_function_eV": [2.62, 2.26], "mean_tensile_surface_stress_averaged_over_directions_N_per_m": -0.6, "outer_atoms_move_out_from_slab_middle_A": [{"Y": -0.35}, {"Y": -0.55}]}, "ground_state": {"method": "r²SCAN", "program": "dft", "energy_above_hull_meV_per_atom": 4, "magnetic_order": "none"}, "notes_on_the_results": {"notes": ["Relaxing moves Ag atoms by up to 1.0 Å, so the values are of a face that has rearranged, and may no longer end as it was cut.", "Another cut of this face gives 1.36 J/m², as the mean of its two sides."]}, "run_times": {"this_property": ["The learned potential PET-OMat, first guess at the structure, which DFT may not use (6 atoms): 8 s on 4 vCPUs (Intel Xeon).", "The learned potential PET-OMat, screening and relaxations of candidate slabs, 3 runs (at most 112 atoms): from 37 s (1 face) to 2.9 min (12 faces) on 16 vCPUs (AMD EPYC), summing to 4.7 min.", "r²SCAN relaxation in a fixed cell, 6 runs (cell with vacuum): from 14 s (12 atoms, 64 k-points, 5 steps) to 6.5 min (60 atoms, 16 k-points, 7 steps) on 16 vCPUs, summing to 12 min.", "r²SCAN single point, 7 runs: from 36 s (24 atoms, 96 k-points, cell with vacuum) to 2.4 min (24 atoms, 84 k-points, cell with vacuum) on 16 vCPUs, summing to 9.2 min.", "r²SCAN single point, 4 runs: from 21 s (6 atoms, 1,296 k-points) to 1.7 min (6 atoms, 1,632 k-points) on 4 vCPUs (AMD EPYC), summing to 4.2 min.", "Together these used 7.2 vCPU-hours.", "These runs were for 6 cuts of its faces together."]}}